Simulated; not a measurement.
{"material": "amorphous Hf₇₄Al₁₉Si₇ oxide", "nominal_atomic_percent": {"Al": 6.54, "Hf": 25.47, "O": 65.58, "Si": 2.41}, "how_its_cells_were_made": "The learned potential PET-MAD-S 1.6 cooled 6 melts of about 99 atoms (starting temperature 4100 to 4500 K) at 91 to 99 K/ps, with its pressure corrected to DFT's, to 45% of their starting temperature, and then to 300 K in a few ps. VASP, in r²SCAN+rVV10 without spin, then relaxed each glass's atoms and volume at 0 K. Springs kept the hot anions from pairing. So fast a quench leaves more disorder than a real glass has, and the composition may really crystallise or unmix.", "cell": "Number 5 of 6. One cell's values scatter about the glass's.", "atoms_in_the_cell": {"Al": 6, "Hf": 26, "O": 65, "Si": 2}, "structure": {"method": "A learned potential's quench, last relaxed in r²SCAN+rVV10 by our DFT code.", "cubic_cell_side_angstrom": 10.597, "positions_angstrom": {"Al": [[1.18, 10.31, 2.86], [7.83, 7.09, 4.78], [6.33, 4.98, 1.51], [6.0, 4.47, 4.66], [5.1, 8.58, 5.55], [4.89, 2.81, 0.56]], "Hf": [[9.83, 4.66, 1.07], [1.54, 9.05, 5.5], [7.02, 5.4, 7.73], [7.71, 2.09, 2.59], [2.78, 5.83, 4.92], [10.55, 7.57, 2.97], [0.67, 0.34, 8.66], [4.63, 6.44, 9.87], [7.91, 9.62, 3.38], [1.44, 1.87, 0.81], [2.54, 4.98, 1.21], [9.81, 1.12, 5.9], [6.37, 1.22, 5.3], [2.45, 8.88, 0.36], [9.02, 10.07, 0.11], [7.86, 9.13, 7.52], [5.92, 10.27, 0.03], [6.76, 1.95, 8.46], [7.62, 7.45, 0.43], [0.26, 3.03, 3.78], [1.45, 6.53, 8.68], [10.17, 3.53, 8.77], [4.13, 9.31, 8.21], [2.99, 2.72, 5.43], [4.85, 7.18, 2.9], [4.22, 0.21, 2.99]], "O": [[10.48, 5.17, 7.48], [4.22, 8.93, 2.24], [0.63, 10.34, 6.69], [3.02, 6.88, 0.57], [7.04, 9.2, 1.42], [1.81, 4.11, 4.45], [2.55, 10.2, 9.16], [0.54, 1.36, 2.67], [8.3, 0.75, 4.5], [3.16, 2.95, 0.97], [6.46, 3.17, 1.48], [8.02, 3.79, 8.3], [4.93, 1.02, 1.09], [9.51, 9.87, 8.66], [8.0, 5.48, 0.97], [5.41, 2.76, 9.51], [3.37, 7.39, 8.54], [8.76, 0.37, 2.0], [5.49, 0.17, 8.66], [3.21, 3.0, 7.4], [9.5, 3.05, 10.55], [1.19, 1.76, 5.2], [9.43, 8.2, 0.83], [5.13, 10.26, 5.12], [1.21, 8.76, 1.94], [0.3, 0.2, 0.09], [6.66, 6.44, 9.4], [8.54, 6.92, 7.53], [9.55, 2.93, 5.25], [6.92, 5.68, 5.68], [4.61, 8.73, 10.18], [0.38, 5.18, 9.99], [3.29, 9.03, 6.42], [1.4, 7.27, 4.44], [5.81, 6.83, 1.14], [2.48, 10.13, 4.06], [4.3, 4.38, 5.18], [7.54, 0.87, 10.17], [7.44, 8.89, 9.59], [1.08, 8.09, 9.77], [5.94, 2.51, 6.72], [8.51, 7.58, 3.14], [9.95, 1.79, 7.77], [5.0, 5.14, 8.01], [2.56, 5.48, 6.94], [4.19, 7.22, 4.88], [0.56, 7.53, 6.99], [2.52, 0.25, 1.55], [7.66, 0.49, 6.93], [5.87, 8.46, 7.16], [1.19, 2.27, 9.39], [0.55, 5.98, 2.01], [6.35, 0.47, 3.15], [6.78, 2.95, 4.21], [6.31, 8.1, 4.13], [3.34, 5.73, 2.89], [6.1, 5.43, 3.19], [8.21, 8.74, 5.56], [10.49, 9.53, 3.99], [9.15, 3.51, 2.67], [4.21, 1.83, 4.22], [2.91, 4.98, 9.38], [4.75, 4.75, 0.6], [9.51, 6.37, 5.13], [0.99, 3.64, 1.74]], "Si": [[9.92, 6.49, 6.68], [3.5, 4.49, 7.9]]}}, "density": {"method": "The volume that VASP's r²SCAN+rVV10 gave after the learned potential's quench.", "known_error": "It was 4% from the measured density (root mean square) in 45 oxide glasses and dense films.", "g_per_cm3": 8.23}, "thermal_conductivity": {"method": "Calculated by the harmonic theory of Allen and Feldman, in r²SCAN+rVV10 without spin, by our plane-wave PAW DFT code. That relaxed the cell's atoms again at its volume, to 0.003 eV/Å, and found its force constants by perturbation theory, at 500 eV and Γ. They were interpolated to 4×4×4 wavevectors, with the long-ranged forces of the Born charges. A mode's diffusivity sums its couplings to the others by the heat flux, and we gave that sum's delta function a Gaussian's standard deviation of 1.2 meV, which is four spacings of the lower half of the modes. The modes have Bose–Einstein statistics, and the structure is frozen at every temperature. Anharmonicity, the long free paths of sound waves, any electrons' heat and a film's interfaces are left out.", "known_error": "It usually reads low, and it failed its check on films. For about 55 bulk oxide glasses at room temperature, it gave a median 0.8 of the measured value, and 0.65 to 1.1 for eight in ten. About a quarter of those were measured as diffusivities, which we multiplied by our own heat capacities. For 19 oxide and nitride films the median was 0.8 too, but that range was 0.5 to 1.6, and it predicted the changes between one laboratory's films no better than assuming none. In–Zn and In–Ga–Zn oxides read 0.45 to 0.75, and no oxide of Hf or Zr could be checked. Other temperatures are nearly unchecked, and the cold values can be much lower still, as Si₃N₄'s was at 100 K.", "at_300_k_w_per_m_k": 0.798, "along_x_y_and_z_at_300_k_w_per_m_k": [0.765, 0.781, 0.849], "by_temperature_w_per_m_k": {"100 K": 0.379, "150 K": 0.527, "200 K": 0.644, "250 K": 0.733, "300 K": 0.798, "400 K": 0.882, "500 K": 0.929, "600 K": 0.958}}, "dielectric_response": {"method": "Perturbation theory in r²SCAN+rVV10 by our DFT code, on a shifted 2×2×2 mesh, with the ions' part from the harmonic modes at Γ. One soft mode can dominate that part in a cell.", "known_error": "These weren't themselves checked against measurements. In 356 oxide cells both constants were a median 2% above those of a method in VASP, whose static constant erred by about 25% against measured oxides. That one was 1.6 to 1.8 times too high for five of nine films with much La or Zr, and only 0.4 to 0.6 of the four highest measured constants, those of Nb₂O₅, SrTa₂O₆, LaLuO₃ and a bismuth borate.", "electronic_dielectric_constant": 4.03, "static_dielectric_constant": 19.6, "mean_born_charges_e": {"Al": 3.08, "Hf": 4.89, "O": -2.35, "Si": 3.48}}, "run_times": ["r²SCAN+rVV10 relaxation, perturbation theory with a field and Allen–Feldman sums in our DFT code (99 atoms): 753 s on 16 vCPUs (AMD EPYC)."]}